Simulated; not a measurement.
{"formula": "Am2Se2S", "space_group": "Cmcm", "property": "orbital make-up of the electronic states", "method": {"name": "r²SCAN+rVV10, with Löwdin's projections of the states", "program": "our DFT code", "known_error": "In our tests on 61 crystals, our DFT code and VASP agreed within 0.05 eV on a centre and 1 point on a share nine times in ten, but another choice of orbitals often changes a share by 10 to 60% of itself, and typically moves a centre by 0.1 eV, or by 0.3 for an early metal's d and 0.7 for a metal's p."}, "notes": ["Our DFT code projects the states on free atoms' orbitals, made orthogonal by Löwdin's method, and our own script averages over energy, so counts and shares are approximate.", "A shell's centre is the mean energy of the middle 80% of its filled states, over all its element's atoms, and its marks are the means around their 10% and 90% points. Its count includes its share of the bonds, so a formally empty shell has one too.", "Energies are from the Fermi level, and states are counted down to −12 eV, or −17 for Am 6d, Se 4p and S 3p. A shell may have gaps between its marks, so its centre is a mean and needn't be a level. Weight in a distant band can pull a mark far out, and the centre too.", "In reality the 5f states of Am are much changed by spin–orbit coupling and by correlation, which are left out, so their figures are only a rough guide.", "Densities of states are of both spins, and are converged to about 5%, except beside narrow peaks and in dips. Those at the Fermi level are averaged over about 0.1 eV, so beside a steep edge they take in its tail.", "The rest of the states lies in shells that aren't named, such as most elements' outer s, or in no orbital, as between the atoms. Most metals' empty p shells aren't projected on, so their neighbours' counts and shares take in part of that weight.", "The d shell of Am is wide enough to take in part of the neighbours' states, so its weight in the filled states and at the Fermi level can be too high.", "These states are calculated without spin–orbit coupling, which would split Se 4p.", "The remaining notes are on the crystal's structure and ground state.", "Nearly all the compounds of Am from which the hull is built are copies of like elements' compounds, so a missing competing phase is likelier than usual.", "A partly filled 5f shell has several states in r²SCAN, and a calculation can end in one that is up to 0.1 eV per atom above the lowest, with another gap and another ranking of the magnetic orders. In our tests against measurement, r²SCAN bound trivalent americium too weakly, by about 0.8 eV for each Am atom, and tetravalent by 0.4. So it can make americium divalent where it really isn't.", "The ground state's moments on americium are the spins alone, without the orbital moments that spin–orbit coupling brings. In trivalent americium, the usual kind, the orbital moment cancels the spin, so americium may really have no moment.", "r²SCAN puts the filled 5f levels of americium too high and the empty ones too low, which can close a gap, and then makes its magnetic order unreliable.", "r²SCAN+rVV10 can give a metal moments that are too large, or that the real one lacks, and can choose the wrong order."], "caution": "The crystal's structure or ground state is in some doubt; see the notes after the results.", "structure": {"cell": {"a": 4.068, "b": 13.208, "c": 9.539}, "sites": [["Am", "4a", 0, 0, 0], ["Am", "4c", 0, 0.2631, 0.25], ["Se", "8f", 0, 0.3534, 0.5676], ["S", "4c", 0, 0.9053, 0.25]], "relaxed_in": "r²SCAN+rVV10", "starting_structure": "a guess, made by putting other elements into another crystal's structure, with its cell estimated from like compounds, by learned potentials and a fit to DFT's volumes"}, "values": {"filled_shells": {"Am 6d": {"electrons_per_atom": 1.9, "centre_eV": null, "lower_mark_eV": null, "upper_mark_eV": -1.2}, "Am 5f": {"electrons_per_atom": 6.5, "centre_eV": -0.72, "lower_mark_eV": -1.7, "upper_mark_eV": -0.3}, "Se 4p": {"electrons_per_atom": 4.4, "centre_eV": -2.35, "lower_mark_eV": -3.8, "upper_mark_eV": -1.0}, "S 3p": {"electrons_per_atom": 4.4, "centre_eV": -2.92, "lower_mark_eV": -4.1, "upper_mark_eV": -1.7}}, "states_at_the_fermi_level_per_eV_per_atom": 0.86, "mean_states_per_eV_per_atom_in_ranges_from_the_fermi_level": {"−1.5 to 0 eV": 1.9, "−0.3 to 0 eV": 0.96, "0 to 0.3 eV": 0.79, "0 to 1.5 eV": 0.27}, "shares_at_the_fermi_level_percent": {"Am 5f": 69, "Se 4p": 18, "Am 6d": 6, "S 3p": 5, "the rest": 2}, "states_at_the_fermi_level_per_eV_per_atom_of_its_element": {"Am 6d": 0.14, "Am 5f": 1.48, "Se 4p": 0.38, "S 3p": 0.23}}, "ground_state": {"method": "r²SCAN+rVV10", "program": "our DFT code", "energy_above_hull_meV_per_atom": 64, "magnetic_order": "ferromagnetic"}, "notes_on_the_results": {"notes": ["Part of Am 6d lies far down, among the s bands, which pull its lower mark down to −12.4 eV, and can pull its centre too, which comes out at −4.42 eV, so neither is given as a value.", "Within 1.5 eV of the Fermi level the density of states, per eV and atom and averaged over about 0.1 eV, is highest (4.18) at −0.70 eV. It stays above half of that from −0.83 to −0.38 eV. Within 1.5 eV of the Fermi level it is lowest (0.008) at +1.20 eV.", "The remaining notes are on the crystal's structure and ground state.", "Spin–orbit coupling takes the ground state's density of states at the Fermi level from 0.86 to 1.21 per eV per atom. So large a change may come from a sharp peak, and is then unreliable."]}, "run_times": {"this_property": ["Our DFT code, r²SCAN+rVV10 single point with density of states (10 atoms, 324 k-points, 2,023-point k-mesh for the density of states, spin-polarised): 3.7 min on 16 vCPUs (Intel Xeon)."]}}